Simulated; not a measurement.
{"formula": "Gd3Ga5O12", "space_group": "Ia-3d", "property": "sound speeds, the Debye temperature, and rough estimates of the thermal conductivity", "method": {"name": "Christoffel's equation for sound, starting from the crystal as relaxed in r²SCAN+D3", "program": "dft", "run_in": "r²SCAN+D3", "by_quantity": ["Debye temperature, longitudinal speed of sound, transverse speed of sound: r²SCAN+D3, from the elastic constants"], "in_general": "The elastic constants, from strained cells in the ground state's own method, give the speeds and the Debye temperature. Cahill's model gives the conductivity of a glass, and Slack's formula a rough one for the crystal, with no scattering calculated and the anharmonicity guessed from Poisson's ratio. In our test on 51 measured crystals, with r²SCAN's elastic constants, Slack's was typically off by a factor of 2.6, either way. The ground state's own program gives the stresses. Our own scripts fit the elastic constants to them, and apply the published formulas."}, "values": {"longitudinal_sound_speed_of_a_polycrystal_in_km/s": 6.41, "shear_sound_speed_of_a_polycrystal_in_km/s": 3.5, "Debye_mean_of_the_sound_speeds_in_km/s": 3.9, "highest_sound_speed_in_any_direction_in_km/s": 6.44, "lowest_sound_speed_in_any_direction_in_km/s": 3.44, "acoustic_impedance_of_a_polycrystal_in_MRayl": 45.9, "Debye_temperature_from_the_elastic_constants_in_K": 511, "least_lattice_thermal_conductivity_at_300_K_by_Cahill's_model_in_W/(m_K)": 1.2, "lattice_thermal_conductivity_at_300_K_by_Slack's_formula_in_W/(m_K)": 3.0}, "structure": {"cell": {"a": 12.34}, "sites": [["Gd", "24c", 0.125, 0, 0.25], ["Ga", "16a", 0, 0, 0], ["Ga", "24d", 0.375, 0, 0.25], ["O", "96h", 0.0288, 0.0542, 0.6492]], "relaxed_in": "r²SCAN+D3", "starting_structure": "a measured one from the Crystallography Open Database"}, "notes_on_the_results": {"notes": ["Sound, from the elastic constants by the DFT code's r²SCAN+D3: in a polycrystal 6.41 km/s lengthwise and 3.50 in shear, from a bulk modulus of 177 GPa, a shear modulus of 87.5 GPa and a density of 7.16 g/cm³. Its acoustic impedance is 45.9 MRayl.", "The three waves' speeds in km/s are 6.37, 3.54 and 3.54 along a. Over all directions they range from 3.44 to 6.44.", "Debye temperature: 511 K, from a mean speed of 3.90 km/s, which is over the single crystal's directions and weights the slowest waves most.", "Cahill's model gives 1.20 W/(m K) at 300 K for the conductivity that its lattice would have as a glass, which is roughly the least that it could have.", "Slack's formula gives 3 W/(m K) at 300 K, for 80 atoms in the primitive cell and a Grüneisen parameter of 1.70, which is only guessed from Poisson's ratio, 0.29. No scattering of phonons was calculated."]}, "run_times": {"this_calculation": ["r²SCAN+D3 relaxation in a fixed cell for the elastic constants, 5 runs (80 atoms, 3×3×3 k-mesh, spin-polarised): from 6.1 min (3 steps) to 40 min (6 steps) on 16 vCPUs, summing to 1.7 h."]}}